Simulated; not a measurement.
{"formula": "Sr4PdAu2", "space_group": "Cm", "property": "relaxed structure and formation energy", "method": {"name": "r²SCAN", "program": "dft", "known_error": "On alloys and other crystals with few anions or none in our tests, it missed measured formation enthalpies by 0.05 eV per atom and volumes by 1.5% on average. Its competing phases and elements may have used any of our builds. Put on one zero, their energies agreed within 0.13 meV per atom in nine of ten, but about one magnetic run in fifty ended in another state."}, "notes": ["A learned potential took the relaxation's first steps, and DFT finished it. No distortion of lower symmetry was looked for, except any that an order of spins or orbitals brings, so the crystal may be unstable against one.", "The values with spin–orbit coupling rest on a further run, with no atom moved. All the others leave it out.", "The hull is built from a list of measured and predicted phases of these elements, in the same method. Most of those were relaxed by a learned potential and then loosely by DFT, which in a few left the potential's cell as it was.", "In our tests the cohesive energies of 22 transition metals missed by 0.4 eV per atom on average, and a compound carries its elements' errors in proportion.", "The states at the Fermi level are averaged over about 0.1 eV.", "A label such as Sr1 counts that element's sites, in the structure's order.", "The formation energy is relative to fcc Sr (ferromagnetic in r²SCAN, unlike the real metal; the moments lower that metal by about 8 meV per Sr atom), fcc Pd (ferromagnetic in r²SCAN, unlike the real metal; the moments lower that metal by about 10 meV per Pd atom) and fcc Au.", "Our list of phases has no other structure of this formula, so none was compared."], "structure": {"cell": {"a": 12.304, "b": 9.455, "c": 8.303, "beta": 109.11}, "sites": [["Sr", "2a", 0, 0, 0], ["Sr", "2a", 0.0074, 0, 0.5096], ["Sr", "2a", 0.4963, 0, 0.0036], ["Sr", "2a", 0.5051, 0, 0.504], ["Sr", "4b", 0.2266, 0.2447, 0.8677], ["Sr", "4b", 0.2419, 0.2419, 0.3663], ["Pd", "2a", 0.2791, 0, 0.1406], ["Pd", "2a", 0.2931, 0, 0.6474], ["Au", "2a", 0.7841, 0, 0.6401], ["Au", "2a", 0.7844, 0, 0.1462], ["Au", "4b", 0.4445, 0.2473, 0.7248]], "relaxed_in": "r²SCAN", "before_relaxation": {"source": "a calculated one from the Alexandria database", "space_group": "Cm", "cell": {"a": 12.404, "b": 9.498, "c": 8.364, "beta": 109.38}, "sites": [["Sr", "2a", 0, 0, 0], ["Sr", "2a", 0.0055, 0, 0.5089], ["Sr", "2a", 0.4962, 0, 0.0037], ["Sr", "2a", 0.5027, 0, 0.5033], ["Sr", "4b", 0.2251, 0.244, 0.8669], ["Sr", "4b", 0.2377, 0.2413, 0.3661], ["Pd", "2a", 0.2795, 0, 0.1411], ["Pd", "2a", 0.2893, 0, 0.6464], ["Au", "2a", 0.7814, 0, 0.64], ["Au", "2a", 0.7839, 0, 0.1456], ["Au", "4b", 0.4435, 0.2476, 0.7248]]}}, "values": {"formation_energy_eV_per_atom": -0.65, "energy_above_hull_meV_per_atom": 27, "cohesive_energy_eV_per_atom": 3.24, "band_gap_eV": 0.0, "states_at_fermi_level_per_eV_per_atom": 0.56, "unenhanced_sommerfeld_coefficient_mJ_per_K2_per_mol_of_atoms": 1.31, "density_g_per_cm3": 6.19, "volume_Å3_per_atom": 32.6, "magnetic_order": "none", "formation_energy_with_spin_orbit_eV_per_atom": -0.648, "band_gap_with_spin_orbit_eV": 0.0, "states_at_fermi_level_with_spin_orbit_per_eV_per_atom": 0.55, "dimensions_of_bonding": 3, "is_polar": true, "nearest_neighbours_Å": {"Pd–Au": 2.93, "Au–Au": 3.03, "Sr–Pd": 3.08, "Sr–Au": 3.19}, "neighbours": {"Sr1 and Sr2": "4 Au at 3.22 to 3.35 Å, 1 Pd at 3.24 to 3.32 Å and 8 Sr at 3.94 to 4.20 Å", "Sr3, Sr4 and Sr6": "2 Pd at 3.08 to 3.37 Å, 3 Au at 3.19 to 3.35 Å and 8 Sr at 3.82 to 4.27 Å", "Sr5": "2 Pd at 3.15 and 3.22 Å, 4 Au (1 at 3.26, 1 at 3.27 and 2 at 3.28 Å) and 8 Sr at 3.90 to 4.23 Å", "Pd1": "7 Sr at 3.08 to 3.37 Å", "Pd2": "2 Au at 2.93 Å and 7 Sr at 3.18 to 3.32 Å", "Au1": "2 Au at 3.03 Å and 7 Sr at 3.24 to 3.28 Å", "Au2": "7 Sr (2 at 3.19, 3 at 3.26 and 2 at 3.35 Å)", "Au3": "1 Pd at 2.93 Å, 1 Au at 3.03 Å and 7 Sr at 3.20 to 3.28 Å"}, "lowest_mixture_of_other_formulas": [{"formula": "Sr3Au2", "space_group": "R-3", "share_of_atoms": 0.536, "formation_energy_eV_per_atom": -0.693, "structure_is_from": "the Materials Project"}, {"formula": "Sr2PdAu", "space_group": "P2_1/m", "share_of_atoms": 0.286, "formation_energy_eV_per_atom": -0.735, "structure_is_from": "Alexandria"}, {"formula": "Sr3Pd2", "space_group": "R-3", "share_of_atoms": 0.179, "formation_energy_eV_per_atom": -0.538, "structure_is_by_analogy": true}], "energy_above_that_mixture_meV_per_atom": 27}, "notes_on_the_results": {"notes": ["The relaxed crystal is itself among the listed phases, one from Alexandria.", "No lower state came from starting with parallel spins."]}, "run_times": {"relaxation_and_ground_state": ["The learned potential PET-MAD, first guess at the structure, which DFT may not use (14 atoms): 15 s on 4 vCPUs (Intel Xeon).", "r²SCAN single point, 2 runs (14 atoms): 41 s (84 k-points, light settings) and 68 s (24 k-points, spin-polarised) on 4 vCPUs (Intel Xeon).", "r²SCAN single point, 3 runs (14 atoms): from 26 s (84 k-points, spin-polarised, light settings) to 58 s (243 k-points) on 16 vCPUs (Intel Xeon), summing to 2.3 min.", "r²SCAN relaxation (14 atoms, 105 k-points, 4 steps): 43 s on 16 vCPUs (Intel Xeon).", "r²SCAN single point with band energies (14 atoms, 100 k-points, bands at 166 k-points): 25 s on 16 vCPUs (AMD EPYC).", "r²SCAN single point with density of states (14 atoms, 45 k-points, 360-point k-mesh for the density of states): 17 s on 16 vCPUs (AMD EPYC).", "r²SCAN+SOC single point with density of states (14 atoms, 45 k-points, 360-point k-mesh for the density of states): 3.0 min on 16 vCPUs (Intel Xeon).", "Together these used 2.0 vCPU-hours."]}}